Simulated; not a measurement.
{"case": "Se in place of N at the interface of AlN on GaN(0001)", "method": "The results below are calculated by density functional theory, and not measured. Each follows the name of its functional. The learned potential PET-MAD relaxed 72 starting structures. From its lowest and displacements of the best, r²SCAN in our DFT code (PAW, 500 eV, Gaussian smearing of 0.1 eV) relaxed 18 to 0.02 eV/Å on a shifted 4×4 k-mesh, and gave the listed sites' values on 10×10. The cell keeps the clean superlattice's size. HSE06, also in our DFT code, ran on the whole cell at r²SCAN's structures. Its value is its difference from r²SCAN on 4×4, added to r²SCAN's. Taking that on 3×3 instead moves the energies and shifts that are given by up to 0.02 eV. Band edges are the bulk crystal's in the same functional, placed in the cell by the potential at its atoms. A site has spin only where a moment is given, but HSE06 also allows it on the others that have no wide gap. Nothing has spin–orbit coupling.", "check_against_measurements": "Eight partition energies, of B, P and As between Si or Ge and SiGe and of Be and Zn at junctions on GaAs and InP, were compared with values worked out from measured concentrations, after scaling to the measured alloy where that differed. r²SCAN had the preferred side right in all eight and missed them by 0.05 eV (root mean square), and HSE06 by 0.07 eV, against 0.12 eV for guessing no preference. Arsenic was tested only against Ge, and the values on Si are means over two ordered alloys, of which that with 25% Ge gave P no preference. No measurement tested the segregation energies to the interface itself, the shifts, the offsets, any interstitial, any other dopant or host, or any other sort of junction.", "numerical_checks": "In 13 cases at such junctions, r²SCAN single points in VASP came within 0.02 eV of our DFT code's for one segregation energy each and any shift, and a finer k-mesh moved those by up to 0.02 eV. A longer search found no lower site for that energy. In eight more, with Li, Na, Cu, Br, Tl, Pb, Sc and Cd, r²SCAN in VASP came within 0.03 eV.", "limits": "This is one ordered interface at 0 K, with one dopant atom in each cell. It has no steps, dislocations, vacancies, clusters or second phases, which can dominate a real sample, and nothing tests whether so much of the dopant would dissolve.", "interface": "Calculated figures here are r²SCAN's, unless another method is named. The cell is a coherent (0001) superlattice of 23 Å of GaN and 22 Å of AlN, in the wurtzite structure, at r²SCAN's lattice constant of GaN (a = 3.183 Å). The AlN is stretched by 2.4% in the plane. The two interfaces have opposite polarisation charges, and the doped one, in the cell's middle, has the AlN on the Ga-polar face. In the clean cell no carriers screen those charges, so an electron's energy changes by −0.52 eV/nm upwards through the GaN and by +0.58 through the AlN. These fields depend on the layers' thicknesses, and a dopant's carriers can screen them. The atoms and the period were relaxed in r²SCAN from the ideal lattice's sites. No intermixed or stepped interface was tried, and there are no dislocations.", "definitions": "The segregation energy is that of the cell with Se on the lowest site found at the interface, less that with it on the lowest found in one side's interior, both in place of N. It is negative where the dopant prefers the interface, which reaches from about 4.4 Å under the boundary to 2.5 Å over it. The boundary is the height at which GaN, below, meets AlN. The energies in sites count from that lowest site at the interface. Every cell is neutral and has one dopant, so in an interior too the dopants form a sheet. Its carriers can pass to the other side, 1 to 2 nm away, so that reference isn't a bulk crystal's at a set Fermi level. The shift is the rise that the dopant gives to the bands of AlN against those of GaN, from the electrostatic potential at each side's deep atoms, followed along its slope to the boundary. Only one of the cell's two interfaces is doped. An offset is the edge of AlN less that of GaN. It wasn't tried in place of Ga or Al or as an interstitial, where it may lie lower.", "warnings": ["There is no value at a lower density, so how far the results are from a lone dopant's is untested.", "Some of these results are doubtful; see the notes after them."], "dopant_density_in_1e14_per_cm2": 2.85, "segregation_energy_eV": {"from the interior of GaN": {"r2SCAN": 0.03, "HSE06": 0.0}, "from the interior of AlN": {"r2SCAN": -0.87, "HSE06": -0.74}}, "band_offset_shift_eV": {"r2SCAN": null, "HSE06": null}, "lowest_site_at_the_interface": {"relaxed_in": "r2SCAN", "place": "the fourth atomic layer of GaN", "sort": "in place of N", "height_over_the_boundary_A": -4.2, "neighbours": "4 Ga at 2.31 to 2.36 Å", "replaces_atom": 57, "moment_muB": {"r2SCAN": 0.8}}, "partition_energy_eV": {"inside AlN less inside GaN": {"r2SCAN": 0.9, "HSE06": 0.74}}, "band_offsets_eV": {"r2SCAN": {"clean": {"valence": -0.5, "conduction": 1.51}}, "HSE06": {"clean": {"valence": -0.48, "conduction": 1.39}}}, "sites": [{"relaxed_in": "r2SCAN", "place": "the interior of GaN", "sort": "in place of N", "height_over_the_boundary_A": -11.9, "neighbours": "4 Ga at 2.31 to 2.36 Å", "replaces_atom": 33, "moment_muB": {"r2SCAN": 0.7}, "counts_as_the_interface": false, "energy_eV": {"r2SCAN": -0.03, "HSE06": 0.0}}, {"relaxed_in": "r2SCAN", "place": "the sixth atomic layer of GaN", "sort": "in place of N", "height_over_the_boundary_A": -6.7, "neighbours": "4 Ga at 2.31 to 2.36 Å", "replaces_atom": 49, "moment_muB": {"r2SCAN": 0.7}, "counts_as_the_interface": false, "energy_eV": {"r2SCAN": -0.01}}, {"relaxed_in": "r2SCAN", "place": "the fourth atomic layer of GaN", "sort": "in place of N", "height_over_the_boundary_A": -4.2, "neighbours": "4 Ga at 2.31 to 2.36 Å", "replaces_atom": 57, "moment_muB": {"r2SCAN": 0.8}, "counts_as_the_interface": true, "energy_eV": {"r2SCAN": 0.0, "HSE06": 0.0}, "band_offset_shift_eV": {"r2SCAN": null, "HSE06": null}}, {"relaxed_in": "r2SCAN", "place": "the second atomic layer of GaN", "sort": "in place of N", "height_over_the_boundary_A": -1.6, "neighbours": "4 Ga at 2.32 to 2.36 Å", "replaces_atom": 65, "moment_muB": {"r2SCAN": 0.9}, "counts_as_the_interface": true, "energy_eV": {"r2SCAN": 0.1, "HSE06": 0.07}, "band_offset_shift_eV": {"r2SCAN": null, "HSE06": null}}, {"relaxed_in": "r2SCAN", "place": "the first atomic layer of AlN", "sort": "in place of N", "height_over_the_boundary_A": 1.0, "neighbours": "3 Al at 2.31 Å and 1 Ga at 2.34 Å", "replaces_atom": 73, "moment_muB": {"r2SCAN": 1.0}, "counts_as_the_interface": true, "energy_eV": {"r2SCAN": 0.54}, "band_offset_shift_eV": {"r2SCAN": null}}, {"relaxed_in": "r2SCAN", "place": "the interior of AlN", "sort": "in place of N", "height_over_the_boundary_A": 10.9, "neighbours": "4 Al at 2.31 to 2.33 Å", "replaces_atom": 105, "moment_muB": {"r2SCAN": 1.0}, "counts_as_the_interface": false, "energy_eV": {"r2SCAN": 0.87, "HSE06": 0.74}}], "change_in_an_electrons_potential_energy": {"about": "In r²SCAN, with the dopant on that lowest site: the median over the other atoms in slices of 4 Å, against the deep atoms of GaN.", "height_over_the_boundary_A": [-22, -18, -14, -10, -6, -2, 2, 5, 10, 14, 18, 21], "eV": [0.07, 0.05, 0.02, 0.0, 0.01, 0.0, 0.05, 0.06, 0.06, 0.07, 0.08, 0.09]}, "why_null": ["For r²SCAN's shift, HSE06's shift and a shift in sites: the doped cell has a partly filled band or bent bands, so that the shift depends on where it's read."], "structures": {"about": "Cartesian positions in Å, both relaxed in r²SCAN. The doped one has the lowest site at the interface, and began from PET-MAD's relaxed structure. Atoms count from 1.", "cell": [[6.3656, 0.0, 0.0], [-3.1828, 5.5127, 0.0], [0.0, 0.0, 45.472]], "boundary_z": 23.05, "clean": ["N 0.000 1.838 0.713", "N -1.592 4.595 0.713", "N 3.182 1.838 0.712", "N 1.591 4.595 0.713", "Ga 1.591 0.920 1.349", "Ga -0.001 3.676 1.349", "Ga 4.774 0.920 1.349", "Ga 3.182 3.676 1.349", "N 1.591 0.919 3.311", "N -0.001 3.676 3.312", "N 4.774 0.919 3.312", "N 3.182 3.676 3.312", "Ga -0.001 1.838 3.937", "Ga -1.592 4.595 3.937", "Ga 3.182 1.838 3.937", "Ga 1.591 4.594 3.937", "N -0.001 1.838 5.900", "N -1.592 4.594 5.900", "N 3.182 1.838 5.900", "N 1.591 4.594 5.900", "Ga 1.591 0.919 6.526", "Ga -0.001 3.676 6.526", "Ga 4.774 0.919 6.526", "Ga 3.182 3.676 6.526", "N 1.591 0.919 8.490", "N -0.001 3.676 8.490", "N 4.774 0.919 8.490", "N 3.182 3.676 8.490", "Ga -0.001 1.838 9.115", "Ga -1.592 4.594 9.115", "Ga 3.182 1.838 9.115", "Ga 1.591 4.594 9.115", "N -0.001 1.838 11.079", "N -1.592 4.594 11.079", "N 3.182 1.838 11.079", "N 1.591 4.594 11.079", "Ga 1.591 0.919 11.705", "Ga -0.001 3.676 11.705", "Ga 4.773 0.919 11.705", "Ga 3.182 3.676 11.705", "N 1.590 0.919 13.668", "N -0.001 3.676 13.668", "N 4.773 0.919 13.668", "N 3.182 3.676 13.668", "Ga -0.001 1.838 14.294", "Ga -1.593 4.594 14.294", "Ga 3.182 1.838 14.294", "Ga 1.590 4.594 14.294", "N -0.001 1.838 16.258", "N -1.593 4.594 16.258", "N 3.182 1.838 16.258", "N 1.590 4.594 16.258", "Ga 1.590 0.919 16.884", "Ga -0.001 3.675 16.884", "Ga 4.773 0.919 16.884", "Ga 3.181 3.675 16.884", "N 1.590 0.919 18.848", "N -0.001 3.675 18.848", "N 4.773 0.919 18.848", "N 3.181 3.675 18.848", "Ga -0.001 1.838 19.473", "Ga -1.593 4.594 19.473", "Ga 3.181 1.837 19.473", "Ga 1.590 4.594 19.473", "N -0.001 1.837 21.437", "N -1.593 4.594 21.437", "N 3.181 1.837 21.437", "N 1.590 4.594 21.437", "Ga 1.590 0.919 22.066", "Ga -0.001 3.675 22.065", "Ga 4.773 0.918 22.066", "Ga 3.181 3.675 22.066", "N 1.590 0.918 24.035", "N -0.002 3.675 24.034", "N 4.773 0.918 24.034", "N 3.181 3.675 24.034", "Al -0.002 1.837 24.591", "Al -1.593 4.594 24.591", "Al 3.181 1.837 24.591", "Al 1.590 4.594 24.591", "N -0.001 1.837 26.488", "N -1.593 4.593 26.489", "N 3.181 1.837 26.489", "N 1.590 4.593 26.488", "Al 1.590 0.918 27.055", "Al -0.001 3.675 27.055", "Al 4.773 0.918 27.055", "Al 3.182 3.675 27.055", "N 1.590 0.918 28.951", "N -0.001 3.675 28.951", "N 4.773 0.918 28.951", "N 3.182 3.675 28.951", "Al -0.001 1.837 29.517", "Al -1.592 4.594 29.517", "Al 3.182 1.837 29.517", "Al 1.590 4.594 29.517", "N -0.001 1.837 31.413", "N -1.592 4.594 31.413", "N 3.182 1.837 31.413", "N 1.590 4.594 31.413", "Al 1.591 0.919 31.979", "Al -0.001 3.675 31.979", "Al 4.773 0.919 31.979", "Al 3.182 3.675 31.978", "N 1.591 0.919 33.874", "N -0.001 3.675 33.874", "N 4.774 0.919 33.874", "N 3.182 3.675 33.874", "Al -0.001 1.838 34.440", "Al -1.592 4.594 34.440", "Al 3.182 1.838 34.440", "Al 1.591 4.594 34.440", "N -0.001 1.838 36.336", "N -1.592 4.594 36.336", "N 3.182 1.838 36.336", "N 1.591 4.594 36.336", "Al 1.591 0.919 36.902", "Al -0.001 3.676 36.902", "Al 4.774 0.919 36.902", "Al 3.182 3.676 36.902", "N 1.591 0.920 38.798", "N -0.001 3.676 38.798", "N 4.774 0.919 38.798", "N 3.182 3.676 38.798", "Al -0.001 1.838 39.364", "Al -1.592 4.595 39.364", "Al 3.182 1.838 39.364", "Al 1.591 4.595 39.364", "N -0.001 1.838 41.260", "N -1.592 4.595 41.260", "N 3.182 1.838 41.260", "N 1.591 4.595 41.260", "Al 1.591 0.919 41.826", "Al -0.001 3.676 41.826", "Al 4.774 0.919 41.826", "Al 3.182 3.676 41.826", "N 1.591 0.920 43.722", "N -0.001 3.676 43.722", "N 4.774 0.920 43.722", "N 3.182 3.676 43.722", "Al 0.000 1.838 44.286", "Al -1.592 4.595 44.286", "Al 3.182 1.838 44.286", "Al 1.591 4.595 44.287"], "doped": ["N 0.000 1.837 0.677", "N -1.591 4.594 0.677", "N 3.183 1.837 0.677", "N 1.591 4.594 0.676", "Ga 1.591 0.918 1.301", "Ga 0.000 3.675 1.301", "Ga 4.774 0.918 1.301", "Ga 3.183 3.675 1.301", "N 1.591 0.918 3.258", "N 0.000 3.675 3.259", "N 4.774 0.918 3.259", "N 3.183 3.675 3.259", "Ga 0.000 1.837 3.873", "Ga -1.592 4.594 3.873", "Ga 3.183 1.837 3.873", "Ga 1.591 4.594 3.874", "N 0.000 1.837 5.831", "N -1.592 4.594 5.831", "N 3.183 1.837 5.831", "N 1.591 4.594 5.833", "Ga 1.591 0.919 6.445", "Ga -0.001 3.674 6.446", "Ga 4.774 0.919 6.446", "Ga 3.183 3.674 6.446", "N 1.591 0.919 8.404", "N -0.002 3.674 8.405", "N 4.774 0.920 8.405", "N 3.184 3.674 8.405", "Ga 0.001 1.837 9.021", "Ga -1.592 4.595 9.021", "Ga 3.181 1.837 9.021", "Ga 1.591 4.594 9.013", "N 0.002 1.836 10.981", "N -1.592 4.597 10.981", "N 3.180 1.836 10.981", "N 1.591 4.594 10.967", "Ga 1.591 0.919 11.607", "Ga 0.004 3.678 11.587", "Ga 4.774 0.914 11.587", "Ga 3.178 3.678 11.587", "N 1.591 0.919 13.583", "N 0.008 3.680 13.541", "N 4.774 0.909 13.541", "N 3.174 3.680 13.541", "Ga -0.025 1.852 14.155", "Ga -1.592 4.566 14.155", "Ga 3.207 1.852 14.155", "Ga 1.591 4.594 14.199", "N -0.034 1.857 16.114", "N -1.592 4.556 16.115", "N 3.216 1.857 16.115", "N 1.591 4.594 16.162", "Ga 1.591 0.919 16.478", "Ga 0.005 3.678 16.821", "Ga 4.774 0.913 16.822", "Ga 3.177 3.678 16.822", "Se 1.590 0.920 18.835", "N 0.038 3.698 18.783", "N 4.774 0.875 18.783", "N 3.144 3.698 18.784", "Ga -0.279 2.000 19.661", "Ga -1.591 4.273 19.661", "Ga 3.461 1.999 19.661", "Ga 1.591 4.595 19.479", "N -0.007 1.842 21.597", "N -1.592 4.587 21.597", "N 3.189 1.842 21.597", "N 1.591 4.594 21.486", "Ga 1.591 0.919 22.170", "Ga 0.014 3.684 22.201", "Ga 4.774 0.903 22.201", "Ga 3.168 3.684 22.202", "N 1.591 0.919 24.153", "N 0.007 3.680 24.159", "N 4.774 0.910 24.159", "N 3.175 3.680 24.159", "Al 0.003 1.836 24.698", "Al -1.592 4.598 24.698", "Al 3.179 1.836 24.698", "Al 1.591 4.594 24.720", "N -0.001 1.838 26.591", "N -1.592 4.593 26.591", "N 3.183 1.838 26.591", "N 1.591 4.594 26.604", "Al 1.591 0.919 27.146", "Al -0.002 3.674 27.150", "Al 4.774 0.921 27.150", "Al 3.184 3.674 27.151", "N 1.591 0.919 29.037", "N -0.001 3.675 29.039", "N 4.774 0.920 29.039", "N 3.183 3.675 29.039", "Al 0.000 1.837 29.594", "Al -1.592 4.594 29.594", "Al 3.182 1.837 29.594", "Al 1.591 4.594 29.592", "N 0.000 1.837 31.483", "N -1.592 4.594 31.483", "N 3.182 1.837 31.483", "N 1.591 4.594 31.482", "Al 1.591 0.919 32.038", "Al 0.000 3.675 32.037", "Al 4.774 0.918 32.037", "Al 3.182 3.675 32.037", "N 1.591 0.918 33.927", "N 0.000 3.675 33.927", "N 4.774 0.918 33.927", "N 3.183 3.675 33.927", "Al 0.000 1.837 34.482", "Al -1.591 4.594 34.482", "Al 3.183 1.837 34.482", "Al 1.591 4.594 34.481", "N 0.000 1.837 36.371", "N -1.591 4.594 36.371", "N 3.183 1.837 36.371", "N 1.591 4.594 36.371", "Al 1.591 0.918 36.925", "Al 0.000 3.675 36.926", "Al 4.774 0.918 36.926", "Al 3.183 3.675 36.926", "N 1.591 0.918 38.815", "N 0.000 3.675 38.815", "N 4.774 0.918 38.815", "N 3.183 3.675 38.815", "Al 0.000 1.837 39.370", "Al -1.591 4.594 39.370", "Al 3.183 1.837 39.370", "Al 1.591 4.594 39.370", "N 0.000 1.837 41.259", "N -1.591 4.594 41.259", "N 3.183 1.837 41.259", "N 1.591 4.594 41.259", "Al 1.591 0.918 41.814", "Al 0.000 3.675 41.814", "Al 4.774 0.918 41.814", "Al 3.183 3.675 41.814", "N 1.591 0.918 43.703", "N 0.000 3.675 43.703", "N 4.774 0.918 43.703", "N 3.183 3.675 43.703", "Al 0.000 1.837 44.256", "Al -1.591 4.594 44.256", "Al 3.183 1.837 44.256", "Al 1.591 4.594 44.256"]}, "notes_on_the_results": {"warnings": ["The clean cell has a built-in field, so its band edges are followed to the boundary, and in r²SCAN its offsets change by 0.11 eV for each Å by which that is placed differently.", "The cell's built-in field acts on any carriers that the dopant frees, so its values depend on the layers' thickness.", "The cell is so narrow that on a main site, in r²SCAN, Se presses one of its neighbours to 2.59 Å from one of its copy's, against 3.18 Å in the clean cell. So the results may be far from a lone dopant's."]}, "run_times": ["r²SCAN relaxation in our DFT code, 25 runs (144 atoms): 68 to 1,031 s each on 16 vCPUs (AMD EPYC, Intel Xeon).", "search of the dopant's sites with the learned potential PET-MAD (144 atoms): 275 s on 16 vCPUs (AMD EPYC).", "r²SCAN single point in our DFT code, 17 runs (144 atoms): 36 to 404 s each on 16 vCPUs (AMD EPYC).", "run in our DFT code that needed a larger machine, 3 runs (144 atoms): 494 to 592 s each on 32 vCPUs (AMD EPYC).", "r²SCAN single point in our DFT code, 3 runs (144 atoms): 774 to 1,325 s each on 60 vCPUs (Intel Xeon).", "r²SCAN single point in our DFT code, 3 runs (144 atoms): 587 to 633 s each on 32 vCPUs (AMD EPYC).", "HSE06 single point in our DFT code, 2 runs (144 atoms): 128 to 205 s each on 16 vCPUs (AMD EPYC).", "HSE06 single point in our DFT code, 8 runs (144 atoms): 181 to 560 s each on 32 vCPUs (AMD EPYC).", "r²SCAN band edges of a bulk crystal in our DFT code, 4 runs (4 atoms): 4 to 8 s each on 16 vCPUs (AMD EPYC).", "HSE06 band edges of a bulk crystal in our DFT code, 2 runs (4 atoms): 8 to 10 s each on 16 vCPUs (AMD EPYC)."]}